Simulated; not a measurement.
{"formula": "Mg30NiVO32", "space_group": "P4/mmm", "property": "band gap", "method": {"name": "HSE06, without phonons or spin–orbit coupling", "program": "dft", "known_error": "In our tests on 44 magnetic insulators of 3d metals, HSE06 missed the measured gap, mostly an edge of absorption, by 0.7 eV on average, and was usually too wide."}, "notes": ["Whether the gap is direct is left open, since the calculated cell is nearly 32 copies of a smaller one, whose bands it folds together.", "Excitations within a partly filled d shell can absorb light far below this gap.", "The remaining notes are on the crystal's structure and ground state.", "r²SCAN+U can choose the wrong magnetic order, or give one to a crystal that really has none."], "caution": "The crystal's structure or ground state is in some doubt; see the notes after the results.", "structure": {"cell": {"a": 8.417, "c": 8.417}, "sites": [["Mg", "1a", 0, 0, 0], ["Mg", "1c", 0.5, 0.5, 0], ["Mg", "2e", 0, 0.5, 0.5], ["Mg", "2f", 0, 0.5, 0], ["Mg", "4j", 0.2499, 0.2499, 0], ["Mg", "4k", 0.249, 0.249, 0.5], ["Mg", "8s", 0.2495, 0, 0.2505], ["Mg", "8t", 0.2494, 0.5, 0.2496], ["Ni", "1b", 0, 0, 0.5], ["V", "1d", 0.5, 0.5, 0.5], ["O", "2g", 0, 0, 0.2487], ["O", "2h", 0.5, 0.5, 0.2455], ["O", "4i", 0, 0.5, 0.2497], ["O", "4l", 0.2497, 0, 0], ["O", "4m", 0.2507, 0, 0.5], ["O", "4n", 0.2495, 0.5, 0], ["O", "4o", 0.2453, 0.5, 0.5], ["O", "8r", 0.25, 0.25, 0.2504]], "relaxed_in": "r²SCAN+U (U = 2.4 eV on Ni and 1 eV on V)", "starting_structure": "a calculated one from the Materials Project"}, "values": {"band_gap_eV": 2.93, "gap_type": null, "least_direct_gap_eV": null, "sizes_of_the_largest_moments_within_atomic_spheres_μB": {"V": 2.23, "Ni": 1.71}}, "ground_state": {"method": "r²SCAN+U", "program": "dft", "energy_above_hull_meV_per_atom": 16, "band_gap_eV": 1.78, "magnetic_order": "ferromagnetic", "kind_of_order_is_decided_in_this_method": false}, "notes_on_the_results": {"notes": ["The remaining notes are on the crystal's structure and ground state.", "The lowest calculated mixture of competing phases rests on the fitted energy of Ni, with which that metal's compounds are usually off by 0.1 eV for each of its atoms, and seldom by over 0.3. Alloys and other metal-rich compounds of Ni are left out in r²SCAN+U, and one of them might lower the mixture.", "The magnetic order is undecided, since the lowest states are too close to rank with confidence."]}, "run_times": {"this_property": ["HSE06 single point with band energies (64 atoms, 8 k-points, bands at 3 k-points, spin-polarised): 44 s on 32 vCPUs (AMD EPYC)."]}}